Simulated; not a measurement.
{"series": "Ions by the loss of Cl from SiCl₃₋ₙ(NH2)ₙ, in the gas", "what_changes": "the number of Cl ligands that NH2 replaces, n", "about": "These values are gathered from the members' own records, and the series may have further members that aren't given here. A pair of members is compared in the methods that have both. The methods disagree on it if two put it in opposite orders, each by more than any stated margin, and it's otherwise too close to tell if one is within that margin. Signs are counted likewise. A percentage is null where the mean size is within the margin. Agreement between methods doesn't show that they're right.", "quantities": [{"quantity": "the threshold at 0 K of dissociative attachment, with the electron on what is lost, in eV", "methods_and_checks": ["A threshold is the least energy that an electron has to bring for the parts at rest, with no barrier or resonance calculated, and a negative one means that the step gives out energy. Single points in PySCF, in a triple-zeta basis with diffuse functions (quadruple zeta for CCSD(T)), on ωB97X-D3(BJ) structures, with a shared spin–orbit shift and, unless the value is vertical, zero-point energy. A member may never have been made. Each ion has the lowest form that any start reached. Other isomers weren't searched for, and may lie lower. Thresholds of attachment aren't checked against measurements."], "members": [{"member": "e⁻ + SiCl3 → SiCl2 + Cl⁻", "ωB97M-V": -0.88, "PBE0-D3(BJ)": -0.53, "r²SCAN-D4": -0.43, "B2GP-PLYP-D3(BJ)": -0.67, "CCSD(T)": -0.75}, {"member": "e⁻ + SiCl2(NH2) → SiCl(NH2) + Cl⁻", "ωB97M-V": -1.0, "PBE0-D3(BJ)": -0.66, "r²SCAN-D4": -0.57, "B2GP-PLYP-D3(BJ)": -0.81, "CCSD(T)": -0.88}, {"member": "e⁻ + SiCl(NH2)2 → Si(NH2)2 + Cl⁻", "ωB97M-V": -0.95, "PBE0-D3(BJ)": -0.61, "r²SCAN-D4": -0.53, "B2GP-PLYP-D3(BJ)": -0.76, "CCSD(T)": -0.83}], "agreement": {"margin": 0.05, "all methods": {"on_each_member's_sign": {"agree": 3, "disagree": 0}, "on_each_pair's_order": {"agree": 2, "disagree": 0, "too_close_to_tell": 1}}, "PBE0-D3(BJ) against ωB97M-V": {"on_each_member's_sign": {"agree": 3, "disagree": 0}, "on_each_pair's_order": {"agree": 2, "disagree": 0, "too_close_to_tell": 1}, "mean_difference": 0.343, "mean_absolute_difference_as_percent_of_the_mean_size": 36.4, "mean_absolute_difference_in_changes_between_members_as_percent_of_their_mean_size": 8.3}, "r²SCAN-D4 against ωB97M-V": {"on_each_member's_sign": {"agree": 3, "disagree": 0}, "on_each_pair's_order": {"agree": 2, "disagree": 0, "too_close_to_tell": 1}, "mean_difference": 0.433, "mean_absolute_difference_as_percent_of_the_mean_size": 45.9, "mean_absolute_difference_in_changes_between_members_as_percent_of_their_mean_size": 25.0}, "B2GP-PLYP-D3(BJ) against ωB97M-V": {"on_each_member's_sign": {"agree": 3, "disagree": 0}, "on_each_pair's_order": {"agree": 2, "disagree": 0, "too_close_to_tell": 1}, "mean_difference": 0.197, "mean_absolute_difference_as_percent_of_the_mean_size": 20.8, "mean_absolute_difference_in_changes_between_members_as_percent_of_their_mean_size": 16.7}, "CCSD(T) against ωB97M-V": {"on_each_member's_sign": {"agree": 3, "disagree": 0}, "on_each_pair's_order": {"agree": 2, "disagree": 0, "too_close_to_tell": 1}, "mean_difference": 0.123, "mean_absolute_difference_as_percent_of_the_mean_size": 13.1, "mean_absolute_difference_in_changes_between_members_as_percent_of_their_mean_size": 8.3}}}, {"quantity": "the threshold at 0 K of dissociative ionisation, in eV", "methods_and_checks": ["A threshold is the least energy that an electron has to bring for the parts at rest, with no barrier or resonance calculated, and a negative one means that the step gives out energy. Single points in PySCF, in a triple-zeta basis with diffuse functions (quadruple zeta for CCSD(T)), on ωB97X-D3(BJ) structures, with a shared spin–orbit shift and, unless the value is vertical, zero-point energy. A member may never have been made. Each ion has the lowest form that any start reached. Other isomers weren't searched for, and may lie lower. The check that follows covers only the members that are marked as within it. On 16 measured thresholds of dissociative ionisation (of halomethanes, three hydrides and three carbonyls), ωB97M-V is off by a mean of 0.25 eV (2.1%), which passes the limit of 3% that was set beforehand, as do its trends."], "members": [{"member": "e⁻ + SiCl3 → SiCl2⁺ + Cl + 2 e⁻", "ωB97M-V": 12.33, "PBE0-D3(BJ)": 12.45, "r²SCAN-D4": 12.47, "B2GP-PLYP-D3(BJ)": 12.33, "CCSD(T)": 12.4}, {"member": "e⁻ + SiCl2(NH2) → SiCl(NH2)⁺ + Cl + 2 e⁻", "ωB97M-V": 11.6, "PBE0-D3(BJ)": 11.69, "r²SCAN-D4": 11.71, "B2GP-PLYP-D3(BJ)": 11.57, "CCSD(T)": 11.65}, {"member": "e⁻ + SiCl(NH2)2 → Si(NH2)2⁺ + Cl + 2 e⁻", "ωB97M-V": 10.92, "PBE0-D3(BJ)": 11.0, "r²SCAN-D4": 11.01, "B2GP-PLYP-D3(BJ)": 10.88, "CCSD(T)": 10.96}], "agreement": {"margin": 0.05, "all methods": {"on_each_member's_sign": {"agree": 3, "disagree": 0}, "on_each_pair's_order": {"agree": 3, "disagree": 0}}, "PBE0-D3(BJ) against ωB97M-V": {"on_each_member's_sign": {"agree": 3, "disagree": 0}, "on_each_pair's_order": {"agree": 3, "disagree": 0}, "mean_difference": 0.0967, "mean_absolute_difference_as_percent_of_the_mean_size": 0.8, "mean_absolute_difference_in_changes_between_members_as_percent_of_their_mean_size": 2.8}, "r²SCAN-D4 against ωB97M-V": {"on_each_member's_sign": {"agree": 3, "disagree": 0}, "on_each_pair's_order": {"agree": 3, "disagree": 0}, "mean_difference": 0.113, "mean_absolute_difference_as_percent_of_the_mean_size": 1.0, "mean_absolute_difference_in_changes_between_members_as_percent_of_their_mean_size": 3.5}, "B2GP-PLYP-D3(BJ) against ωB97M-V": {"on_each_member's_sign": {"agree": 3, "disagree": 0}, "on_each_pair's_order": {"agree": 3, "disagree": 0}, "mean_difference": -0.0233, "mean_absolute_difference_as_percent_of_the_mean_size": 0.2, "mean_absolute_difference_in_changes_between_members_as_percent_of_their_mean_size": 2.8}, "CCSD(T) against ωB97M-V": {"on_each_member's_sign": {"agree": 3, "disagree": 0}, "on_each_pair's_order": {"agree": 3, "disagree": 0}, "mean_difference": 0.0533, "mean_absolute_difference_as_percent_of_the_mean_size": 0.5, "mean_absolute_difference_in_changes_between_members_as_percent_of_their_mean_size": 2.1}}}, {"quantity": "the threshold at 0 K of dissociative attachment, with the electron on what remains, in eV", "methods_and_checks": ["A threshold is the least energy that an electron has to bring for the parts at rest, with no barrier or resonance calculated, and a negative one means that the step gives out energy. Single points in PySCF, in a triple-zeta basis with diffuse functions (quadruple zeta for CCSD(T)), on ωB97X-D3(BJ) structures, with a shared spin–orbit shift and, unless the value is vertical, zero-point energy. A member may never have been made. Each ion has the lowest form that any start reached. Other isomers weren't searched for, and may lie lower. Thresholds of attachment aren't checked against measurements."], "members": [{"member": "e⁻ + SiCl3 → SiCl2⁻ + Cl", "ωB97M-V": 1.63, "PBE0-D3(BJ)": 1.69, "r²SCAN-D4": 1.79, "B2GP-PLYP-D3(BJ)": 1.67, "CCSD(T)": 1.61}, {"member": "e⁻ + SiCl2(NH2) → SiCl(NH2)⁻ + Cl", "ωB97M-V": 2.51, "PBE0-D3(BJ)": 2.58, "r²SCAN-D4": 2.68, "B2GP-PLYP-D3(BJ)": 2.55, "CCSD(T)": 2.48}], "agreement": {"margin": 0.05, "all methods": {"on_each_member's_sign": {"agree": 2, "disagree": 0}, "on_each_pair's_order": {"agree": 1, "disagree": 0}}, "PBE0-D3(BJ) against ωB97M-V": {"on_each_member's_sign": {"agree": 2, "disagree": 0}, "on_each_pair's_order": {"agree": 1, "disagree": 0}, "mean_difference": 0.065, "mean_absolute_difference_as_percent_of_the_mean_size": 3.1, "mean_absolute_difference_in_changes_between_members_as_percent_of_their_mean_size": 1.1}, "r²SCAN-D4 against ωB97M-V": {"on_each_member's_sign": {"agree": 2, "disagree": 0}, "on_each_pair's_order": {"agree": 1, "disagree": 0}, "mean_difference": 0.165, "mean_absolute_difference_as_percent_of_the_mean_size": 8.0, "mean_absolute_difference_in_changes_between_members_as_percent_of_their_mean_size": 1.1}, "B2GP-PLYP-D3(BJ) against ωB97M-V": {"on_each_member's_sign": {"agree": 2, "disagree": 0}, "on_each_pair's_order": {"agree": 1, "disagree": 0}, "mean_difference": 0.04, "mean_absolute_difference_as_percent_of_the_mean_size": 1.9, "mean_absolute_difference_in_changes_between_members_as_percent_of_their_mean_size": 0.0}, "CCSD(T) against ωB97M-V": {"on_each_member's_sign": {"agree": 2, "disagree": 0}, "on_each_pair's_order": {"agree": 1, "disagree": 0}, "mean_difference": -0.025, "mean_absolute_difference_as_percent_of_the_mean_size": 1.2, "mean_absolute_difference_in_changes_between_members_as_percent_of_their_mean_size": 1.1}}}]}